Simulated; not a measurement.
{"film": "amorphous InGaZnO₄ of low density (4.75 g/cm³)", "defect": "an oxygen vacancy", "method": "Plane-wave PAW DFT in VASP 6.6.1, with the potentials In_d, Ga_d_GW, Zn, O and H, at 450 eV, in a periodic amorphous cell of about 72 metal atoms, made self-consistent at the one k-point (¼, ¼, ¼). Each run begins with a rough one in PBEsol, which in a charged cell gives a BRMIX warning, as it starts from neutral atoms. Every run is a single point at a structure that r²SCAN relaxed in our DFT code, in a cell that a learned potential had quenched. A defect's structure is a minimum from a search about one site. It needn't be the lowest there, nor its charge the stable one. The cell has one defect for about 100 O, and a uniform background cancels any charge. Its O are matched to the perfect film's by the least movement, which also names any vacant site, and a distance from the defect is from the nearest of that site and its H. The O K edge is the absorption of X-rays by one O's 1s electron, in the dipole approximation, as the mean of three polarisations. The cell is made self-consistent, without spin, with a whole 1s electron or half of one taken from that O and from the cell, in the meta-GGA r²SCAN or LAK. With that density held, the empty levels are found at four special k-points. A line's energy is its level, plus the cost in total energy of the whole hole in the same functional, plus one constant for each method, which puts crystalline ZnO's highest peak at 537.6 eV, the median of seven published spectra, which span 1.1 eV. Lines are Gaussians, 1 eV wide at half height, and there are no vibrations or excitations of a second electron. Everything is for 528 to 548 eV. The edge is where the cross-section first reaches 0.25 Mb, the mean energy is weighted by it, and a peak is a maximum that stands out by 3% of the highest. An initial-state shift is the depth of r²SCAN's 1s level with no hole, less the mean in the perfect cell. For that, the levels of the half of the atoms that lie furthest from the defect are aligned with the perfect cell's. The O is the hydroxyl's, or at a vacancy the one within 4 Å whose level the vacancy changes most, up or down. It's compared with the O at the same site of the perfect film. A film's spectrum would be the mean over all its O. In, Ga and Zn count as bonded to O within 2.65, 2.35 and 2.5 Å, and to H within 2.45, 2.2 and 2.25, and H to O within 1.3.", "film's_making": "The film is modelled by 8 cubic, periodic and stoichiometric cells of 168 atoms, with no surface and no hydrogen of their own. A learned potential cooled each from a melt, at 10 K/ps from 1,900 to 700 K, in a swollen box that it then released, which left it less dense, with wider voids. r²SCAN relaxed the cells to zero pressure, though a cube keeps a shear stress of about 1 GPa, and aged them: it put a vacancy (neutral, and +2) or a proton at each O, or a hydride beside each metal atom, relaxed, undid that and relaxed again, and kept any form that was over 0.04 eV lower with no O–O or metal–metal bond. A wider search can still find lower ones. A sputtered or ALD film isn't made so, and its structure may differ.", "known_errors": "At three sites in r²SCAN with a whole hole, a 3×3×3 mesh in place of the four k-points changed the cross-section by 1% on average, and moved the edge and peaks by at most 0.1 eV, though a faint peak can come or go. No larger cell was tried, and no second code has repeated a spectrum.", "lab_check": "Six measured peaks of crystalline β-Ga₂O₃, In₂O₃ and Mg(OH)₂ were compared with our nearest ones. On the scale that we had fixed beforehand, from the highest peaks of ZnO and MgO, r²SCAN's with a whole hole were 1.0 eV off on average, or 30% of the peaks' spacing, which misses our bar of 15%. That matched different peaks of MgO, so after seeing the spectra we set the scale here on ZnO alone. On it the miss is 0.5 eV (15%) with a whole hole in either functional, which is no fresh test. Half a hole does as well on the oxides, but gives no separate first peak in the hydroxide. The heights weren't checked, and we found no measured spectrum of a film like these or of a defect.", "series": "O K edges: oxygen vacancies in amorphous InGaZnO₄ of low density (4.75 g/cm³)", "cell": {"name": "cell 1, site 100", "atoms_with_no_defect": "In24 Ga24 Zn24 O96", "side_Å": 13.92, "film's_density_g/cm³": 4.75}, "charge": "0", "metals_about_the_vacant_site_in_the_perfect_film": "InGaZn2", "atoms_within_4_Å_of_the_defect_or_described_below,_by_their_numbers_in_this_cell,_xyz_in_Å": "the vacant site: 0.00 0.00 0.00; O 113: 1.75 -0.70 -0.18; Zn 67: 0.00 1.46 1.46; Ga 26: 0.59 -2.11 -0.14; In 8: 1.42 1.07 -1.42; Zn 53: -0.91 0.28 -2.15; O 79: -1.19 -2.29 -0.59; O 155: 1.58 2.12 0.46; O 105: 0.89 0.01 2.55; O 137: -1.94 1.56 1.63; Zn 58: 2.27 -1.04 1.64; O 151: 0.68 -2.54 1.69; O 93: -2.55 1.12 -1.58; O 156: -1.91 -1.15 2.50; O 164: -0.61 -1.28 -3.14; Ga 46: -0.17 -1.51 3.17; In 4: -2.71 -2.21 0.84; O 90: 1.26 -3.02 -1.64; In 16: -3.68 1.43 0.34; O 96: -3.89 -0.78 0.00", "O": "atom 79", "is": "the most changed O within 4 Å", "neighbours_(and_how_many_O_each_metal_has)": "Ga at 1.84 Å (4 O), In at 2.10 Å (4 O), In at 2.15 Å (6 O)", "from_the_defect_Å": 2.65, "in_the_perfect_film": "Ga at 2.03 Å (5 O), In at 2.09 Å (5 O), In at 2.16 Å (4 O), Zn at 2.21 Å (4 O)", "moved_from_there_Å": 0.32, "initial-state_shift_in_r²SCAN_eV": 0.12, "of_which_the_change_from_the_perfect_film_eV": -0.45, "absorption_in_the_perfect_film": {"cross-section_in_Mb_at_every_0.5_eV_from_528_eV": {"r²SCAN, whole hole": "0.00 0.00 0.00 0.00 0.00 0.01 0.04 0.13 0.33 0.65 0.89 1.01 0.99 0.90 0.79 0.78 0.92 0.94 0.76 0.66 0.70 0.64 0.53 0.48 0.47 0.46 0.42 0.42 0.43 0.41 0.38 0.35 0.32 0.32 0.34 0.37 0.38 0.36 0.35 0.37 0.38", "r²SCAN, half a hole": "0.00 0.00 0.00 0.00 0.00 0.02 0.06 0.18 0.39 0.64 0.80 0.88 0.94 0.99 0.91 0.90 1.06 1.13 0.98 0.94 0.94 0.82 0.66 0.60 0.62 0.62 0.57 0.53 0.52 0.48 0.44 0.42 0.39 0.40 0.43 0.44 0.41 0.39 0.41 0.44 0.42", "LAK, whole hole": "0.00 0.00 0.00 0.00 0.00 0.01 0.06 0.15 0.37 0.67 0.89 0.97 0.93 0.89 0.78 0.79 0.93 0.88 0.69 0.62 0.65 0.59 0.50 0.44 0.44 0.45 0.43 0.42 0.43 0.41 0.37 0.34 0.32 0.32 0.33 0.36 0.36 0.34 0.35 0.37 0.38"}, "peaks_in_eV_(and_Mb)": {"r²SCAN, whole hole": "533.6 (1.02), 536.3 (0.96), 538.0 (0.70), 545.8 (0.38)", "r²SCAN, half a hole": "534.4 (0.99), 536.4 (1.14), 540.3 (0.63), 545.3 (0.44)", "LAK, whole hole": "533.5 (0.97), 536.1 (0.94), 538.0 (0.65)"}, "edge_eV": {"r²SCAN, whole hole": 531.84, "r²SCAN, half a hole": 531.7, "LAK, whole hole": 531.77}, "mean_energy_eV": {"r²SCAN, whole hole": 538.34, "r²SCAN, half a hole": 538.56, "LAK, whole hole": 538.31}}, "absorption_with_the_defect": {"cross-section_in_Mb_at_every_0.5_eV_from_528_eV": {"r²SCAN, whole hole": "0.00 0.00 0.00 0.00 0.00 0.01 0.03 0.09 0.26 0.67 1.02 0.94 0.77 0.72 0.72 0.80 1.01 1.09 0.94 0.77 0.62 0.48 0.40 0.35 0.37 0.48 0.55 0.51 0.46 0.42 0.36 0.32 0.30 0.31 0.35 0.38 0.40 0.39 0.38 0.39 0.43", "r²SCAN, half a hole": "0.00 0.00 0.00 0.00 0.00 0.02 0.06 0.13 0.31 0.60 0.81 0.81 0.77 0.76 0.77 0.90 1.09 1.17 1.26 1.17 0.88 0.65 0.50 0.44 0.51 0.62 0.66 0.65 0.59 0.50 0.43 0.38 0.36 0.39 0.41 0.44 0.44 0.42 0.43 0.46 0.47", "LAK, whole hole": "0.00 0.00 0.00 0.00 0.00 0.01 0.04 0.10 0.30 0.71 0.97 0.87 0.78 0.76 0.74 0.83 1.02 1.04 0.86 0.70 0.55 0.45 0.38 0.33 0.36 0.47 0.53 0.49 0.46 0.43 0.37 0.32 0.29 0.31 0.35 0.36 0.38 0.38 0.38 0.40 0.43"}, "peaks_in_eV_(and_Mb)": {"r²SCAN, whole hole": "533.1 (1.04), 536.4 (1.10), 541.0 (0.55)", "r²SCAN, half a hole": "533.2 (0.83), 537.1 (1.27), 541.1 (0.66)", "LAK, whole hole": "533.0 (0.97), 536.3 (1.06), 540.9 (0.53)"}, "edge_eV": {"r²SCAN, whole hole": 531.98, "r²SCAN, half a hole": 531.88, "LAK, whole hole": 531.92}, "mean_energy_eV": {"r²SCAN, whole hole": 538.48, "r²SCAN, half a hole": 538.74, "LAK, whole hole": 538.45}}, "change_from_the_perfect_film_eV": {"edge": {"r²SCAN, whole hole": 0.14, "r²SCAN, half a hole": 0.17, "LAK, whole hole": 0.15}, "mean energy": {"r²SCAN, whole hole": 0.14, "r²SCAN, half a hole": 0.18, "LAK, whole hole": 0.15}}, "run_times": ["r²SCAN ground state, with core levels and field gradients, in VASP, 2 runs (167 to 168 atoms): 685 to 1,046 s each on 16 vCPUs (AMD EPYC, Intel Xeon).", "r²SCAN single point with a core hole, and its absorption at that density, in VASP, 2 runs (167 to 168 atoms): 2,968 to 3,530 s each on 16 vCPUs (AMD EPYC).", "r²SCAN single point with half a core hole, and its absorption at that density, in VASP, 2 runs (167 to 168 atoms): 3,386 to 3,451 s each on 16 vCPUs (AMD EPYC, Intel Xeon).", "LAK single point with a core hole, and its absorption at that density, in VASP, 2 runs (167 to 168 atoms): 3,573 to 4,209 s each on 16 vCPUs (Intel Xeon).", "LAK ground state, with core levels and field gradients, in VASP, 2 runs (167 to 168 atoms): 785 to 886 s each on 16 vCPUs (AMD EPYC, Intel Xeon)."]}